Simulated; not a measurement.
{"material": "I4/mmm In(101) on I4₁/amd ZrSiO₄(100)", "family": "metals on semiconductors and insulators", "design": {"substrate": "ZrSiO4", "film": "In", "fit": 1}, "method": "One abrupt interface between two stoichiometric slabs in vacuum, at 0 K, with the film strained to the substrate. Indices are on the axes of each space group's standard setting. Each crystal was relaxed beforehand in r²SCAN+rVV10 in VASP. The learned potential PET-MAD ranked its faces and endings, and with D3 chose the arrangement, and but for magnetic metals and some other magnets set the film's thinning and inner displacements and each slab's far face, which DFT holds as they are. r²SCAN+rVV10 in our DFT code (PAW, 480 eV, dipole correction) relaxed up to 6 Å on each side of the interface, and the same atoms of each slab alone, for up to three pairs of endings. The values are those of the pair with the highest work of separation less the cost of its two cuts, which is the potential's less what the bare slabs gain in DFT. Band edges are those of the unstrained bulk crystals in HSE06, plus any spin–orbit shift from r²SCAN in VASP, lined up by the atoms' potentials in each slab's middle, and followed to the interface along any field there.", "check_against_measurements": {"summary": "The barriers were compared with published measurements on 249 pairs, whatever face was measured and with a pair's two barriers related by its measured gap, and were 0.45 eV off for electrons and 0.53 for holes (root mean square), with the largest misses on wide gaps. Their differences between two substrates under one metal beat predicting none, though for electrons only narrowly without the gaps of over 5 eV, but those between two metals on one substrate didn't: they were 0.44 eV off against 0.38, though 70% of those measured at 0.2 eV or more had the right sign. The works were compared with those of 62 pairs, mostly from liquid drops on ceramics or glass and then raised by 28% (the median by which the solid metals' calculated surface energies exceed their liquids' measured surface tensions), and were 0.76 J/m² too high on average, most of all on nitrides, SiC and diamond, and their differences were worse than predicting none (1.04 against 0.54 J/m²). The dipole is unchecked. Where two metals' barriers were calculated to differ by 0.65 eV or more, the measured difference was typically a third of that, so a ranking of metals is the calculation's, and may not hold in real contacts. The 25 electron barriers that were calculated at 0.6 eV or less, with 1.5 eV or more for holes, were 0.5 eV too low on average. About a fifth of the library was added after this comparison: most of its magnets, ordered alloys and semimetals, every crystal of over 24 atoms, and those with Pr, Nd or a noble gas. Eleven electron barriers with those metals, seven of them Cr's, were then 0.77 eV off, or 0.43 without Cr on BN, which was 2.2 eV too low. Three more were stopped unfinished.", "properties": {"electron barrier": {"bar": "missed, with an error in a change of substrate of 0.63 eV, against a bar of 0.40 and 1.31 for predicting no change", "least_change_taken_as_resolved": "0.65 eV"}, "hole barrier": {"bar": "missed, with an error in a change of substrate of 0.80 eV, against a bar of 0.40 and 1.71 for predicting no change", "least_change_taken_as_resolved": "0.8 eV"}}, "failed": {"a barrier's change between two metals on one substrate": "an error of 0.44 eV, against a bar of 0.40 and 0.38 for predicting no change", "work of separation": "an error in a change of 1.04 J/m², against a bar of 0.45 and 0.54 for predicting no change"}}, "warnings": ["Nothing tests how far the two crystals would react in time, or whether this interface could be grown. Other faces, endings or oxygen contents can give very different values."], "caution": "Some of these results are doubtful; see the notes after them.", "substrate": {"formula": "ZrSiO4", "space_group": "I4_1/amd", "face": "(100)", "cells_in_the_ending": 1, "outer_planes_before_relaxing": "O₂, Zr₂Si₂O₄ at 1.2 Å, O₂ at 2.4 Å", "on_the_relaxed_bare_face": "each element's outermost atom lies at a depth of 0.0 Å for O, 1.1 Å for Si and 1.2 Å for Zr", "hse06_gap_eV": 6.49, "r2scan_rvv10_gap_without_spin_orbit_coupling_eV": 5.27, "spin_orbit_coupling_included": true, "bare_ionisation_energy_eV": 9.0, "bare_electron_affinity_eV": 2.51}, "film": {"formula": "In", "space_group": "I4/mmm", "face": "(101)", "cells_in_the_ending": 1, "outer_planes_before_relaxing": "In, In at 2.7 Å", "note": "The lattice lengths are the unstrained crystal's, and the bare levels the strained film's.", "bare_work_function_eV": 3.9}, "fit": "4 cells of In(101) on 1 of ZrSiO₄(100), with [10-1] along [001], in 39.6 Å² and 92 atoms; the film is strained by +3.9% and −0.1% in the plane and −3.0% along its normal", "values": {"electron_barrier_eV": 1.61, "hole_barrier_eV": 4.88, "work_of_separation_J_per_m2": 0.54, "shortest_distance_across_A": 2.37, "interface_dipole_eV": -0.22}, "standard_errors": {}, "definitions": {"electron_barrier_eV": "The substrate's conduction edge less the Fermi level.", "hole_barrier_eV": "The Fermi level less the substrate's valence edge.", "work_of_separation_J_per_m2": "The energy to part the interface into two relaxed slabs, with the film still strained.", "shortest_distance_across_A": "The shortest distance between an atom of the substrate and one of the film.", "interface_dipole_eV": "How far joining raises the film's levels against the substrate's, from where a common vacuum level puts them."}, "search": ["the learned potential PET-MAD, with D3's dispersion, relaxed 32 placings, and has a work of separation of 0.66 J/m² for this one", "ZrSiO₄ ends, before relaxing and in one cell of its face, in O₂, Zr₂Si₂O₄ at 1.2 Å, O₂ at 2.4 Å"], "other_endings": [], "bonding": "shortest distance across 2.37 Å (In–O, the film's atom first); contacts within 1.17 times their covalent radii and 0.7 Å of both atoms' shortest: In–O 5.1 per nm² at 2.37–2.38 Å, In–Zr 5.1 per nm² at 3.56–3.58 Å", "structure": {"cell_A": [[5.99, 0.0, 0.0], [0.0, 6.605, 0.0], [0.0, 0.0, 44.8]], "symbols": "O O Zr Zr Si Si O O O O O O O O Zr Zr Si Si O O O O O O O O Zr Zr Si Si O O O O O O O O Zr Zr Si Si O O O O O O O O Zr Zr Si Si O O O O O O O O Zr Zr Si Si O O O O O O In In In In In In In In In In In In In In In In In In In In", "substrate_atoms": 72, "positions_from_the_learned_potential_A": [[4.75, 3.3, 6.68], [5.73, 6.6, 6.68], [1.43, 6.6, 7.9], [3.07, 3.3, 7.9], [5.96, 3.3, 7.74], [4.52, 6.6, 7.74], [1.11, 2.11, 7.72], [3.39, 1.19, 7.73], [1.11, 4.49, 7.72], [3.39, 5.41, 7.72], [5.5, 6.6, 9.09], [4.98, 3.3, 9.09], [1.9, 6.6, 9.94], [2.59, 3.3, 9.94], [4.51, 3.3, 11.15], [5.97, 6.61, 11.15], [2.99, 6.6, 11.15], [1.51, 3.3, 11.15], [4.06, 5.38, 11.16], [0.44, 4.52, 11.16], [4.06, 1.22, 11.16], [0.44, 2.08, 11.16], [2.57, 3.3, 12.37], [1.92, 0.0, 12.37], [4.92, 3.3, 13.24], [5.57, 0.0, 13.24], [1.5, 0.0, 14.46], [2.99, 3.3, 14.46], [0.0, 3.3, 14.46], [4.49, 0.0, 14.46], [1.07, 2.08, 14.46], [3.42, 1.22, 14.46], [1.07, 4.52, 14.46], [3.42, 5.39, 14.46], [5.57, 0.0, 15.68], [4.92, 3.3, 15.68], [1.92, 0.0, 16.54], [2.57, 3.3, 16.54], [4.49, 3.3, 17.76], [0.0, 0.0, 17.76], [2.99, 0.0, 17.76], [1.5, 3.3, 17.76], [4.07, 5.39, 17.76], [0.42, 4.52, 17.76], [4.07, 1.22, 17.76], [0.42, 2.08, 17.76], [2.57, 3.3, 18.98], [1.92, 0.0, 18.98], [4.92, 3.3, 19.84], [5.57, 0.0, 19.84], [1.51, 0.0, 21.02], [2.99, 3.31, 21.02], [5.99, 3.3, 21.05], [4.49, 0.0, 21.05], [1.07, 2.08, 21.07], [3.43, 1.22, 21.07], [1.06, 4.52, 21.07], [3.43, 5.39, 21.07], [5.56, 0.0, 22.29], [4.92, 3.31, 22.29], [1.94, 6.6, 23.13], [2.55, 3.3, 23.14], [4.47, 3.31, 24.31], [0.02, 0.01, 24.31], [2.98, 0.01, 24.38], [1.51, 3.31, 24.39], [4.08, 5.41, 24.41], [0.41, 4.52, 24.43], [4.09, 1.21, 24.42], [0.41, 2.1, 24.41], [2.65, 3.32, 25.55], [1.85, 0.03, 25.55], [3.59, 2.83, 38.12], [2.54, 4.48, 35.47], [4.5, 4.49, 32.92], [3.4, 2.76, 30.37], [2.08, 0.73, 27.7], [0.6, 4.48, 38.12], [5.54, 6.13, 35.47], [1.51, 6.14, 32.92], [0.4, 4.65, 30.27], [5.44, 3.01, 27.71], [3.59, 6.13, 38.12], [2.54, 1.17, 35.47], [4.5, 1.18, 32.92], [3.4, 6.09, 30.39], [2.43, 4.03, 27.71], [0.6, 1.18, 38.12], [5.54, 2.83, 35.47], [1.51, 2.84, 32.92], [0.37, 1.31, 30.33], [5.03, 6.28, 27.67]], "relaxed_positions_A": [[4.75, 3.3, 6.68], [5.73, 6.6, 6.68], [1.43, 6.6, 7.9], [3.07, 3.3, 7.9], [5.96, 3.3, 7.74], [4.52, 6.6, 7.74], [1.11, 2.11, 7.72], [3.39, 1.19, 7.73], [1.11, 4.49, 7.72], [3.39, 5.41, 7.72], [5.5, 6.6, 9.09], [4.98, 3.3, 9.09], [1.9, 6.6, 9.94], [2.59, 3.3, 9.94], [4.51, 3.3, 11.15], [5.97, 6.61, 11.15], [2.99, 6.6, 11.15], [1.51, 3.3, 11.15], [4.06, 5.38, 11.16], [0.44, 4.52, 11.16], [4.06, 1.22, 11.16], [0.44, 2.08, 11.16], [2.57, 3.3, 12.37], [1.92, 0.0, 12.37], [4.92, 3.3, 13.24], [5.57, 0.0, 13.24], [1.5, 0.0, 14.46], [2.99, 3.3, 14.46], [0.0, 3.3, 14.46], [4.49, 0.0, 14.46], [1.07, 2.08, 14.46], [3.42, 1.22, 14.46], [1.07, 4.52, 14.46], [3.42, 5.39, 14.46], [5.57, 0.0, 15.68], [4.92, 3.3, 15.68], [1.92, 0.0, 16.54], [2.57, 3.3, 16.54], [4.49, 3.3, 17.76], [0.0, 0.0, 17.76], [2.99, 0.0, 17.76], [1.5, 3.3, 17.76], [4.07, 5.39, 17.76], [0.42, 4.52, 17.76], [4.07, 1.22, 17.76], [0.42, 2.08, 17.76], [2.57, 3.3, 18.98], [1.92, 0.0, 18.98], [4.92, 3.3, 19.84], [5.57, 0.0, 19.84], [1.5, -0.0, 21.06], [2.99, 3.3, 21.06], [5.99, 3.3, 21.06], [4.5, -0.0, 21.06], [1.07, 2.08, 21.06], [3.43, 1.22, 21.06], [1.07, 4.52, 21.06], [3.43, 5.38, 21.06], [5.57, -0.0, 22.29], [4.91, 3.3, 22.29], [1.95, 6.6, 23.13], [2.54, 3.3, 23.13], [4.47, 3.31, 24.35], [0.03, 0.01, 24.35], [2.98, 0.01, 24.4], [1.51, 3.31, 24.4], [4.08, 5.41, 24.41], [0.41, 4.51, 24.43], [4.09, 1.21, 24.41], [0.41, 2.1, 24.41], [2.66, 3.32, 25.54], [1.84, 0.03, 25.54], [3.53, 2.87, 38.15], [2.49, 4.52, 35.5], [4.44, 4.53, 32.95], [3.37, 2.78, 30.47], [2.11, 0.78, 27.79], [0.54, 4.52, 38.15], [5.48, 6.17, 35.5], [1.45, 6.18, 32.95], [0.39, 4.66, 30.36], [5.46, 3.01, 27.78], [3.53, 6.17, 38.15], [2.49, 1.22, 35.5], [4.44, 1.23, 32.95], [3.38, 6.1, 30.47], [2.45, 4.06, 27.79], [0.54, 1.22, 38.15], [5.48, 2.87, 35.5], [1.45, 2.88, 32.95], [0.35, 1.34, 30.4], [5.05, 6.26, 27.76]], "largest_force_eV_per_A": 0.043}, "notes_on_the_results": {"known_limit": "Against measurements of liquid metals on crystals with a gap, this method's works of separation did worse than predicting no change. They are those of ideal, clean faces, and can be many times the measured ones, above all on diamond, SiC and nitrides. ", "warnings": ["The calculated cell of In differs in shape from its measured one by over 5%, so the fit and the strains may not be the real crystal's."]}, "run_times": ["structure search with the learned potential PET-MAD and D3 (92 atoms): 193 s on 16 vCPUs (AMD EPYC).", "r²SCAN+rVV10 potentials and edges of a bulk crystal in our DFT code (12 atoms): 5 s on 16 vCPUs (AMD EPYC).", "HSE06 band edges of a bulk crystal in our DFT code (12 atoms): 9 s on 16 vCPUs (AMD EPYC).", "r²SCAN+rVV10 relaxation of a slab in our DFT code, 3 runs (20 to 92 atoms): 30 to 1,146 s each on 16 vCPUs (Intel Xeon).", "r²SCAN+rVV10 single point of a slab in our DFT code, 3 runs (20 to 92 atoms): 19 to 218 s each on 16 vCPUs (Intel Xeon)."]}